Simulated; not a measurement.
{"formula": "Y2Zn2Sn", "space_group": "P4/mbm", "property": "plasma frequency and Fermi velocity", "method": {"name": "r²SCAN", "program": "The DFT code and BoltzTraP2 26.3.1", "known_error": "In our tests on 28 metals, its plasma frequencies missed the measured ones by 13% in the median and were mostly too high, most of all in the magnets Fe and FeSn, at 1.7 and 2.6 times the measured."}, "notes": ["BoltzTraP2 interpolated the bands from 1500 irreducible k-points. The sums over the Fermi surface are at 300 K, without spin–orbit coupling. The plasma frequency is Drude's, unscreened. All electrons are taken to have one mean free path λ, which isn't calculated. Correlations that make electrons heavier are left out."], "values": {"plasma_frequency_eV": 2.78, "rms_fermi_velocity_1e5_m_per_s": 4.57, "resistivity_times_mean_free_path_1e-16_ohm_m2": 32.4, "lowest_plasma_frequency_eV": 2.72, "highest_plasma_frequency_eV": 2.9, "resistivity_times_mean_free_path_along_best_axis_1e-16_ohm_m2": 28.8, "resistivity_times_mean_free_path_along_worst_axis_1e-16_ohm_m2": 34.6}, "structure": {"cell": {"a": 7.106, "c": 4.464}, "sites": [["Y", "4g", 0.1719, 0.6719, 0], ["Zn", "4h", 0.3776, 0.8776, 0.5], ["Sn", "2b", 0, 0, 0.5]], "relaxed_in": "r²SCAN", "starting_structure": "a calculated one from the Alexandria database"}, "ground_state": {"method": "r²SCAN", "program": "dft", "energy_above_hull_meV_per_atom": 44, "magnetic_order": "none"}, "notes_on_the_results": {"notes": ["The plasma frequency is 2.72 eV in the ab plane and 2.90 along c, with a root mean square of 2.78. On their own k-mesh, these sums have 0.32 states per eV and atom at the Fermi level.", "The resistivity times λ is 34.6 × 10⁻¹⁶ Ω m² in the ab plane and 28.8 along c, with a harmonic mean of 32.4."]}, "run_times": {"this_property": ["r²SCAN single point with band energies (10 atoms, 192 k-points, bands at 48 k-points): 23 s on 4 vCPUs (Intel Xeon).", "r²SCAN single point with band energies, 8 runs (10 atoms, 192 k-points): from 9 s (bands at 105 k-points) to 50 s (bands at 1,500 k-points) on 16 vCPUs (Intel Xeon), summing to 3.2 min.", "BoltzTraP2, band interpolation and Boltzmann transport, 5 runs (10 atoms): from 2 s (7 bands, 48 irreducible k-points) to 17 s (8 bands, 1,500 irreducible k-points) on 4 vCPUs (AMD EPYC), summing to 32 s.", "Together these used 55 vCPU-minutes."]}}